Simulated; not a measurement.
{"formula": "Mg2SeS", "space_group": "R-3m", "property": "point defect", "of": {"defect": "F on Se's site"}, "method": {"name": "DD-RSH-CAM supercell at one k-point, with the atoms held where r²SCAN left them after a search in PBEsol, and corrected for its size", "program": "VASP 6.6.1, with our DFT code for the band gap and the permittivities, and pydefect 0.10.1 for the correction", "known_error": "Seventeen donors' levels were 0.19 eV from measured ones on average, but the six deeper than 0.1 eV were 0.4 off and the worst 1.7."}, "notes": ["Charges from +1 to −1 were calculated, in a supercell of 48 atoms whose images lie 10.0 Å apart. There, at one mean-value k-point, away from Γ, VASP relaxed twelve defect structures with PBEsol, and then, with r²SCAN, the best at each charge that the defect held. A relaxation stops, often at its first step in the second functional, once it is predicted to gain under 4 meV more in the first or 8 meV in the second, and that gain is counted. One that runs out of steps may have up to 50 meV left. The size correction (after Kumagai and Oba) uses a static permittivity of 15.9 to 16.1 by axis.", "Only the nearest neighbours are listed, so longer bonds may be left out.", "The remaining notes are on the crystal's structure and ground state.", "The gap in r²SCAN is typically 20 to 30% too narrow, by our tests."], "values": {"host_band_gap_eV": 3.41, "stable_charges": [1, -1], "further_charges_may_be_stable": true, "transition_levels": [{"charges": "+1/-1", "above_valence_band_eV": 3.2, "below_conduction_band_eV": 0.21}]}, "structure": {"cell": {"a": 3.775, "c": 18.497}, "sites": [["Mg", "6c", 0, 0, 0.2469], ["Se", "3a", 0, 0, 0], ["S", "3b", 0, 0, 0.5]], "relaxed_in": "r²SCAN", "starting_structure": "a calculated one from the Alexandria database"}, "ground_state": {"method": "r²SCAN", "program": "our DFT code", "energy_above_hull_meV_per_atom": 19, "magnetic_order": "none"}, "notes_on_the_results": {"notes": ["VASP then ran DD-RSH-CAM on three of the defect's structures and on the perfect cell, with the atoms held. Those are the states that were stable in r²SCAN or might become so, and the hybrid hasn't tested any other charge. The valence-band top is the perfect cell's highest level, moved by r²SCAN's step from its k-point to the true top, and the gap of 3.4 eV is DD-RSH-CAM's by our DFT code. DD-RSH-CAM's share of exact exchange falls from 100% at short range to 19% at long range, which is the inverse of the crystal's electronic permittivity, and is half way between at 0.4 Å.", "As the Fermi level rises through the gap, the defect's charge goes from +1 to −1. (+1/−1) lies 3.20 eV above the valence-band top and 0.21 eV below the conduction-band bottom. It takes more than one electron at once, but there the charge 0 lies 0.05 eV higher, so near that a negative U isn't shown.", "Counting from the valence-band top, the study from r²SCAN's energies, in HSE06's gap of 2.9 eV, has (+1/0) shallow, about 0.018 eV from the conduction-band bottom by a hydrogen-like model.", "At a charge of +1, it has 3 Mg at 2.12 to 2.15 Å, where Se had 6 Mg at 2.70 Å (of which 3 Mg are now 3.49 Å away), and lies 0.8 Å off the site. At a charge of −1, it has 3 Mg at 2.05 Å, where Se had 6 Mg at 2.70 Å (of which 3 Mg are now 3.27 to 3.34 Å away), and lies 1.2 Å off the site."]}, "run_times": {"this_property": ["Our DFT code, r²SCAN DFPT permittivity and Born charges with their ground state (4 atoms, 108 k-points, further k-points of its own for the field's response): 17 s on 4 vCPUs (Intel Xeon).", "Our DFT code, RPA@r²SCAN dielectric matrix at one q-point with its ground state (4 atoms, 4 k-points, 683 empty bands, 150 eV screening cutoff): 7 s on 4 vCPUs (Intel Xeon).", "Our DFT code, DD-RSH-CAM single point (4 atoms, 108 k-points): 9 s on 16 vCPUs (Intel Xeon).", "Our DFT code, r²SCAN single point (4 atoms, 108 k-points): 4 s on 4 vCPUs (Intel Xeon).", "Our DFT code, HSE06 single point (4 atoms, 108 k-points): 10 s on 16 vCPUs (Intel Xeon).", "Our DFT code, r²SCAN single point with band energies (4 atoms, 256 k-points, bands at 4 k-points): 6 s on 4 vCPUs (Intel Xeon).", "Our DFT code, r²SCAN DFPT Γ-point phonons, permittivity and Born charges with their ground state (4 atoms, 108 k-points, further k-points of its own for the field's response): 18 s on 4 vCPUs (AMD EPYC).", "pydefect, finite-size charge corrections, 12 runs: 2 to 3 s each on 4 vCPUs (AMD EPYC), summing to 31 s.", "Its runs, timed or not, include those on the perfect crystal, and the semilocal search for the defect's structures."]}}